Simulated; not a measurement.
{"formula": "Cr2V2OF6", "space_group": "Fd-3m", "property": "a calculation that gave no result", "of": {"calculation": "magnetocrystalline anisotropy", "settings": {"functional": "r2SCAN", "self-consistent": false}}, "method": {"name": "magnetocrystalline anisotropy, for the crystal as relaxed in r²SCAN+U (U = 1 eV on Cr and 1 eV on V)", "program": "dft"}, "notes": ["The remaining notes are on the crystal's structure and ground state.", "In our tests on five chlorides and bromides, the gap in r²SCAN with a U was up to 1.5 eV too narrow. We have tested no fluoride, whose gap may be several eV too narrow.", "r²SCAN+U can choose the wrong magnetic order, or give one to a crystal that really has none."], "caution": "The crystal's structure or ground state is in some doubt; see the notes after the results.", "structure": {"origin_choice": 2, "cell": {"a": 10.138}, "sites": [["Cr", "16c", 0, 0, 0], ["V", "16d", 0.5, 0.5, 0.5], ["O", "8a", 0.125, 0.125, 0.125], ["F", "48f", 0.406, 0.125, 0.125]], "relaxed_in": "r²SCAN+U (U = 1 eV on Cr and 1 eV on V)", "starting_structure": "a calculated one from the Open Quantum Materials Database"}, "ground_state": {"method": "r²SCAN+U", "program": "dft", "energy_above_hull_meV_per_atom": 169, "magnetic_order": "ferrimagnetic"}, "notes_on_the_results": {"notes": ["The anisotropy is not settled, since the spins' response to spin–orbit coupling comes out unstable. An unstable response may be the method's fault, or the calculated collinear order may be no minimum.", "The remaining notes are on the crystal's structure and ground state.", "The lowest calculated mixture of competing phases rests on the fitted energy of Cr, with which that metal's compounds are usually off by 0.1 eV for each of its atoms, and seldom by over 0.3. Alloys and other metal-rich compounds of Cr are left out in r²SCAN+U, and one of them might lower the mixture.", "In its magnetic order, a distortion strains the crystal by up to 0.5% and shifts atoms by up to 0.01 Å, which is averaged out in the structure that is given."]}, "run_times": {"this_calculation": ["r²SCAN single point with force-theorem magnetic anisotropy, stopped by an error, 3 runs (22 atoms, 4×4×4 k-mesh, spin-polarised): 36 to 58 s each on 16 vCPUs (AMD EPYC), summing to 2.2 min."]}}